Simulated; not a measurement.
{"formula": "SrMgSe2", "space_group": "R-3m", "property": "relaxed structure and formation energy", "method": {"name": "r²SCAN+rVV10", "program": "dft"}, "notes": ["A learned potential took the relaxation's first steps, and DFT finished it. No distortion of lower symmetry was looked for, except any that an order of spins or orbitals brings, so the crystal may be unstable against one.", "The hull is built from a list of measured and predicted phases of these elements, in the same method. Most of those were relaxed by a learned potential and then loosely by DFT, which in a few left the potential's cell as it was.", "The formation energy is relative to fcc Sr (ferromagnetic in r²SCAN+rVV10, unlike the real metal; the moments lower that metal by about 8 meV per Sr atom), hcp Mg and trigonal Se.", "Our list of phases has no other structure of this formula, so none was compared.", "The gap in r²SCAN+rVV10 is typically 20 to 30% too narrow, by our tests."], "values": {"formation_energy_eV_per_atom": -1.874, "energy_above_hull_meV_per_atom": 56, "cohesive_energy_eV_per_atom": 4.17, "band_gap_eV": 2.74, "gap_is_direct": false, "least_direct_gap_eV": 3.04, "density_g_per_cm3": 4.47, "volume_Å3_per_atom": 25.06, "magnetic_order": "none", "dimensions_of_bonding": 3, "is_polar": false, "nearest_neighbours_Å": {"Mg–Se": 2.8, "Sr–Se": 3.06}, "neighbours": {"Sr": "6 Se at 3.06 Å [SrSe₆ octahedron, angles 85 to 95°]", "Mg": "6 Se at 2.80 Å [MgSe₆ octahedron, angles 85 to 95°]", "Se": "3 Mg at 2.80 Å and 3 Sr at 3.06 Å"}, "lowest_mixture_of_other_formulas": [{"formula": "MgSe", "space_group": "Fm-3m", "share_of_atoms": 0.5, "formation_energy_eV_per_atom": -1.473, "structure_is_from": "the Materials Project"}, {"formula": "SrSe", "space_group": "Fm-3m", "share_of_atoms": 0.5, "formation_energy_eV_per_atom": -2.388, "structure_is_from": "the Materials Project"}], "energy_above_that_mixture_meV_per_atom": 56}, "structure": {"cell": {"a": 4.136, "c": 20.3}, "sites": [["Sr", "3a", 0, 0, 0], ["Mg", "3b", 0, 0, 0.5], ["Se", "6c", 0, 0, 0.2391]], "relaxed_in": "r²SCAN+rVV10", "before_relaxation": {"source": "a calculated one from the Alexandria database", "space_group": "R-3m", "cell": {"a": 4.184, "c": 20.432}, "sites": [["Sr", "3a", 0, 0, 0], ["Mg", "3b", 0, 0, 0.5], ["Se", "6c", 0, 0, 0.239]]}}, "notes_on_the_results": {"notes": ["Through its 6 Se, Sr shares edges with 6 Sr and 6 Mg, and corners with 6 Mg. Through its 6 Se, Mg shares edges with 6 Sr and 6 Mg, and corners with 6 Sr.", "No moments survive from a start with parallel spins.", "The band gap is indirect, from Γ to the zone-boundary point k = (0, 0.5, 1). The least direct gap lies at Γ. Here k is in the reciprocal axes of the conventional cell."], "on_the_method": {"known_error": "On compounds with a large volume per atom in our tests, it missed measured formation enthalpies by 0.06 eV per atom and volumes by 1.7% on average. Its competing phases and elements may have used any of our builds. Put on one zero, their energies agreed within 0.13 meV per atom in nine of ten, but about one magnetic run in fifty ended in another state."}}, "run_times": {"relaxation_and_ground_state": ["The learned potential PET-MAD, first guess at the structure, which DFT may not use (4 atoms): 14 s on 4 vCPUs (AMD EPYC).", "r²SCAN+rVV10 single point, 2 runs (4 atoms): 7 s (108 k-points, spin-polarised) and 7 s (392 k-points) on 4 vCPUs (AMD EPYC).", "r²SCAN+rVV10 relaxation (4 atoms, 108 k-points, 5 steps): 9 s on 4 vCPUs (AMD EPYC).", "r²SCAN+rVV10 single point with band energies, 2 runs (4 atoms, 108 k-points): 5 s (bands at 8 k-points) and 6 s (bands at 68 k-points) on 4 vCPUs (AMD EPYC).", "Together these used 3.2 vCPU-minutes."]}}